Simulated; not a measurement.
{"formula": "Cs2US2Cl4", "space_group": "C2/m", "property": "band gap", "method": {"name": "HSE06, without phonons or spin–orbit coupling, but for the values that name the coupling", "program": "dft", "known_error": "In our three tests on gaps that end in an empty f level, HSE06 without spin–orbit coupling lay 0 to 1.1 eV above the measured optical gap."}, "notes": ["The change that spin–orbit coupling makes to the gap is from HSE06 made self-consistent with it.", "Coordinates of k are in the reciprocal axes of the conventional cell."], "values": {"band_gap_eV": 2.83, "gap_type": "indirect", "valence_top_at": "Γ", "conduction_bottom_at": "zone-boundary point k = (0.5, 0.5, 0)", "least_direct_gap_eV": 2.88, "least_direct_gap_at": "zone-boundary point k = (0.5, 0.5, 0)", "band_gap_with_spin_orbit_eV": 2.51, "least_direct_gap_with_spin_orbit_eV": 2.55}, "structure": {"cell": {"a": 12.558, "b": 7.398, "c": 5.981, "beta": 90.61}, "sites": [["Cs", "4i", 0.3337, 0, 0.7347], ["U", "2a", 0, 0, 0], ["S", "4i", 0.153, 0, 0.2305], ["Cl", "8j", 0.0853, 0.2535, 0.7595]], "relaxed_in": "r²SCAN+rVV10", "starting_structure": "a calculated one, made by putting other elements into a structure from the Materials Project or the Crystallography Open Database and relaxing it with the learned potential PET-OMat"}, "ground_state": {"method": "r²SCAN+rVV10", "program": "dft", "energy_above_hull_meV_per_atom": 103, "band_gap_eV": 1.44, "band_gap_with_spin_orbit_eV": 1.11, "magnetic_order": "none"}, "run_times": {"this_property": ["HSE06 single point with band energies, 2 runs (9 atoms): 33 s (18 k-points, bands at 2 k-points) and 99 s (50 k-points, bands at 6 k-points) on 16 vCPUs (Intel Xeon).", "HSE06+SOC single point with band energies (9 atoms, 18 k-points, bands at 2 k-points): 4.2 min on 16 vCPUs (Intel Xeon).", "Together these used 1.7 vCPU-hours."]}}